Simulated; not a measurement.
{"film": "amorphous In–Ga–Zn oxide (In:Ga:Zn = 1:1:4)", "defect": "an oxygen vacancy", "method": "Plane-wave PAW DFT in VASP 6.6.1, with the potentials In_d, Ga_d_GW, Zn, O and H, at 450 eV, in a periodic amorphous cell of about 72 metal atoms, made self-consistent at the one k-point (¼, ¼, ¼). Each run begins with a rough one in PBEsol, which in a charged cell gives a BRMIX warning, as it starts from neutral atoms. Every run is a single point at a structure that r²SCAN relaxed in our DFT code, in a cell that a learned potential had quenched. A defect's structure is a minimum from a search about one site. It needn't be the lowest there, nor its charge the stable one. The cell has one defect for about 100 O, and a uniform background cancels any charge. Its O are matched to the perfect film's by the least movement, which also names any vacant site, and a distance from the defect is from the nearest of that site and its H. r²SCAN and LAK are meta-GGAs, and HSE06 is a screened hybrid. A shift is a core electron's binding energy, as XPS sees it, less its element's mean in the perfect cell. An initial-state shift has no hole, and is that of the depth of r²SCAN's 1s level, for the metals too. A shift with the hole comes from the cost in total energy of taking an electron from one atom's O 1s, In 3d, Ga 2p or Zn 2p shell and out of the cell, while the valence electrons relax, without spin, and the atoms and the other core electrons are held. That cost less the 1s level's depth is set against its mean over eight O, or two atoms of that metal, drawn at random from the perfect cell, and the difference is added to the initial-state shift. A defect's cell is aligned with the perfect one on the levels of the half of the atoms that lie furthest from the defect. The atoms described are any hydroxyl's O, the nearest metal to any H on metal and, where electrons are trapped, the nearby metal or pair of metals whose spheres gain most s electrons in r²SCAN. Beside an H, those must also match the metals that hold the electrons in our DFT code. If that leaves no O or no metal, the most changed one is added, which is that within 4 Å whose 1s level the defect moves most, up or down. In, Ga and Zn count as bonded to O within 2.65, 2.35 and 2.5 Å, and to H within 2.45, 2.2 and 2.25, and H to O within 1.3.", "film's_making": "The film is modelled by 6 cubic, periodic and stoichiometric cells of 156 atoms, with no surface and no hydrogen of their own. A learned potential cooled each from a melt, at 10 K/ps from 1,900 to 700 K, at no pressure. 2 more of this film's cells were dropped for beginning to crystallise. r²SCAN relaxed the cells to zero pressure, though a cube keeps a shear stress of about 1 GPa, and aged them: it put a vacancy (neutral, and +2) or a proton at each O, or a hydride beside each metal atom, relaxed, undid that and relaxed again, and kept any form that was over 0.04 eV lower with no O–O or metal–metal bond. A wider search can still find lower ones. A sputtered or ALD film isn't made so, and its structure may differ.", "known_errors": "An initial-state shift can have the wrong sign beside a defect: in our first 450 or so defects, r²SCAN's hole added 0.4 to 1.0 eV at a hydroxyl, and took 0.3 to 1.0 eV from a metal with trapped electrons, 0.2 ± 0.1 from a hydride's metal and 0.1 ± 0.2 from an O beside a vacancy. Beside a charged defect that was alone, with no free carriers, the shifts would be roughly 0.2 eV higher for each positive charge and lower for each negative one, which can be 100% of them, and that isn't added. The few drawn atoms leave the zero of the shifts with a hole unsure by about 0.04 eV, or 8% of a shift of 0.5 eV. In five defects' cells, a cutoff of 600 eV or four k-points moved r²SCAN's shifts by at most 0.01 eV, or 2% of their mean size. Between gases, such shifts were within about 5% of those of PySCF with all electrons, though each metal had only two or three gases. No larger cell was tried, and no second code has repeated a film.", "lab_check": "Against hydroxyls' measured O 1s shifts in eight crystalline hydroxides and oxyhydroxides, r²SCAN's were 14% (0.16 eV) off on average, mostly too small, which passes our bar of 25%. LAK's and HSE06's were 12% off. In amorphous InGaZnO₄, ZnGa₂O₄ and ZnAl₂O₄, seven separations of O 1s from a metal's line, less the same in that metal's own oxide, were 92% (0.23 eV) off in r²SCAN, which misses that bar, though the sources themselves scatter by 0.1 to 0.3 eV. The shifts of metal–metal bonds in GaSe and InSe had the right sign and were 33% too small, but are too few for a test. No shift at a vacancy or a hydride was checked.", "series": "XPS shifts: oxygen vacancies in amorphous In–Ga–Zn oxide (In:Ga:Zn = 1:1:4)", "cell": {"name": "cell 6, site 108", "atoms_with_no_defect": "In12 Ga12 Zn48 O84", "side_Å": 12.51, "film's_density_g/cm³": 5.7}, "charge": "0", "metals_about_the_vacant_site_in_the_perfect_film": "InZn2", "atoms_within_4_Å_of_the_defect_or_described_below,_by_their_numbers_in_this_cell,_xyz_in_Å": "the vacant site: 0.00 0.00 0.00; Zn 70: -1.37 -0.28 0.80; Zn 45: 0.57 -1.63 -0.10; In 9: -0.34 0.42 -1.70; O 101: 1.48 1.53 -1.57; O 111: 2.12 -1.26 1.11; O 135: -0.37 -0.64 2.65; Zn 29: 1.16 2.60 0.00; O 82: -2.54 1.26 0.91; In 1: 1.57 0.22 2.54; O 151: 1.93 -1.80 -1.49; O 79: -2.54 -1.84 0.99; O 76: 2.33 1.86 1.44; O 127: -1.90 1.74 -2.10; O 91: -0.55 3.33 0.49; O 116: -0.24 -3.46 -0.13; Zn 27: -2.14 2.72 -0.42; O 85: 0.01 -0.49 -3.51; Ga 16: 3.30 -1.62 -0.27; Zn 43: -0.90 3.08 2.32; Zn 68: -2.20 -3.29 -0.30", "atoms": [{"line": "O 1s of atom 101", "is": "the most changed O within 4 Å", "neighbours_(and_how_many_O_each_metal_has)": "Ga at 1.86 Å (4 O), Zn at 1.93 Å (4 O), In at 2.13 Å (3 O)", "from_the_defect_Å": 2.64, "in_the_perfect_film": "Ga at 1.90 Å (4 O), Zn at 2.03 Å (4 O), Zn at 2.14 Å (4 O), In at 2.17 Å (4 O)", "moved_from_there_Å": 0.44, "initial-state_shift_in_r²SCAN_eV": -0.34, "of_which_the_change_from_the_perfect_film_eV": -0.8, "shift_with_the_hole_eV": {"r²SCAN": -0.42, "LAK": -0.41, "HSE06": -0.45}}, {"line": "In 3d of atom 9", "is": "a metal with a share of the trapped electrons", "neighbours": "O at 2.06, 2.09 and 2.13 Å; nearest metal Zn at 2.76 Å", "from_the_defect_Å": 1.78, "in_the_perfect_film": "O at 2.01, 2.05, 2.07 and 2.17 Å; nearest metal Zn at 2.96 Å", "moved_from_there_Å": 0.5, "s_electrons_gained_in_r²SCAN": 0.08, "initial-state_shift_in_r²SCAN_eV": -0.12, "of_which_the_change_from_the_perfect_film_eV": -0.17, "shift_with_the_hole_eV": {"r²SCAN": -0.53, "LAK": -0.6, "HSE06": -0.54}}, {"line": "Zn 2p of atom 70", "is": "a metal with a share of the trapped electrons", "neighbours": "O at 1.94, 1.96 and 2.13 Å; nearest metal Zn at 2.53 Å", "from_the_defect_Å": 1.61, "in_the_perfect_film": "O at 1.91, 1.92, 1.95 and 2.09 Å; nearest metal Zn at 3.00 Å", "moved_from_there_Å": 0.42, "s_electrons_gained_in_r²SCAN": 0.05, "initial-state_shift_in_r²SCAN_eV": 0.89, "of_which_the_change_from_the_perfect_film_eV": 1.0, "shift_with_the_hole_eV": {"r²SCAN": 0.19, "LAK": 0.17, "HSE06": 0.18}}], "other_atoms_within_4_Å": {"columns": "the atom (and its neighbours), its distance from the defect in Å, its initial-state shift in r²SCAN, and the change in that from the perfect film, in eV", "rows": ["Zn 45 (3 O, was 4 O) 1.73 0.68 0.53", "O 111 (InGaZn, was InGa2Zn) 2.70 -0.49 -0.75", "O 135 (In2Zn2) 2.75 0.08 -0.01", "Zn 29 (4 O) 2.85 -0.30 -0.33", "O 82 (GaZn2) 2.98 -0.34 -0.06", "In 1 (5 O) 2.99 -0.21 -0.41", "O 151 (GaZn2) 3.03 -0.76 -0.27", "O 79 (InZn3) 3.29 0.18 -0.07", "O 76 (In2Zn2) 3.31 0.41 -0.03", "O 127 (InZn2) 3.33 -0.46 -0.21", "O 91 (Zn4) 3.41 -0.53 -0.17", "O 116 (Zn4) 3.47 0.38 -0.26", "Zn 27 (4 O) 3.48 -0.53 -0.05", "O 85 (InGaZn) 3.54 -0.54 -0.32", "Ga 16 (4 O) 3.69 -0.22 -0.26", "Zn 43 (4 O) 3.96 -0.08 -0.15", "Zn 68 (4 O) 3.97 0.13 -0.14"]}, "initial-state_shifts_in_r²SCAN_of_the_cell's_83_O": {"mean_change_from_the_perfect_film_of_the_11_within_4_Å_eV": -0.27, "greatest_eV": {"here": 0.67, "at_the_same_sites_in_the_perfect_film": 0.64}, "number_over_+0.8_eV": {"here": 0, "at_the_same_sites_in_the_perfect_film": 0}}, "mean_seconds_for_one_hole_on_16_vCPUs,_with_the_last_two_starting_from_r²SCAN's_orbitals": {"the start in PBEsol": 206, "r²SCAN": 331, "LAK": 377, "HSE06": 2156}, "run_times": ["r²SCAN ground state, with core levels and field gradients, in VASP, 2 runs (155 to 156 atoms): 657 to 728 s each on 16 vCPUs (AMD EPYC, Intel Xeon).", "single points with a core hole in r²SCAN, then LAK, then HSE06, in VASP, 3 runs (155 atoms): 2,828 to 3,207 s each on 16 vCPUs (AMD EPYC, Intel Xeon).", "LAK ground state, with core levels and field gradients, in VASP (155 atoms): 550 s on 16 vCPUs (Intel Xeon).", "HSE06 ground state, with core levels and field gradients, in VASP (155 atoms): 3,205 s on 16 vCPUs (Intel Xeon)."]}